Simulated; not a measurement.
{"formula": "LiRhTeO6", "space_group": "P-31c", "property": "magnetic ground state among collinear orders", "method": {"name": "r²SCAN", "program": "dft", "known_error": "On oxides and halides that come out as metals without a U in our tests, it told rightly whether a magnet has a net moment or is an antiferromagnet in 25 of 44, and gave moments to 32 of 38 that have no magnetic order. Its competing phases and elements may have used any of our builds. Put on one zero, their energies agreed within 0.13 meV per atom in nine of ten, but about one magnetic run in fifty ended in another state."}, "notes": ["The moments are spins alone, and a site's is that within a sphere whose radius is about 0.4 of its atom's shortest bond. That holds only a third to three quarters of a 4d or 5d ion's spin.", "The values with spin–orbit coupling rest on a further run, with no atom moved and the spins started along c. All the others leave it out.", "Without a U, r²SCAN can turn an insulating oxide or halide with moments into a metal.", "The magnetic orders were compared without spin–orbit coupling, which is strong on Rh, and can change which is lowest.", "r²SCAN can give a metal moments that are too large, or that the real one lacks, and can choose the wrong order."], "caution": "Some of these results are doubtful; see the notes after them.", "values": {"magnetic_order": "antiferromagnetic", "kind_of_order_is_decided_in_this_method": false, "net_moment_μB_per_formula_unit": 0.0, "site_moments_μB": {"Rh": [0.78, -0.78], "O": [0.15, -0.15]}, "with_spin_orbit": {"sizes_of_spin_moments_μB": {"Rh": 0.77}}, "without_it_on_the_same_k_points": {"sizes_of_spin_moments_μB": {"Rh": 0.78}}, "list_of_orders": [{"order": "the ground state's order (spins opposed in none of the Rh–Rh pairs at 5.11 Å and all at 5.45 Å)", "energy_meV_per_magnetic_atom": -1.2}, {"order": "spins opposed in none of the Rh–Rh pairs at 5.11 Å and half at 5.45 Å", "energy_meV_per_magnetic_atom": -0.3}, {"order": "parallel spins", "energy_meV_per_magnetic_atom": 0}, {"order": "spins opposed in 2/3 of the Rh–Rh pairs at 5.11 Å and 2/3 at 5.45 Å", "energy_meV_per_magnetic_atom": 90}]}, "structure": {"cell": {"a": 5.113, "c": 9.151}, "sites": [["Li", "2b", 0, 0, 0], ["Rh", "2c", "1/3", "2/3", 0.25], ["Te", "2d", "2/3", "1/3", 0.25], ["O", "12i", 0.0022, 0.3591, 0.6356]], "relaxed_in": "r²SCAN", "starting_structure": "a calculated one from the Alexandria database"}, "ground_state": {"method": "r²SCAN", "program": "dft", "energy_above_hull_meV_per_atom": 99}, "notes_on_the_results": {"notes": ["By their coarse meshes of k-points, the list's energies can be several meV off.", "The magnetic order is undecided, since the lowest states are too close to rank with confidence. One of them has a net moment of 2.0 μB per formula unit, and the values are for another. Spins are parallel out to 5.11 Å, and opposed in all of the Rh–Rh pairs at 5.45 Å and in all at 7.47 Å. The spins form alternating (001) layers, 4.6 Å apart.", "This is the lowest state found from seven collinear starts. The list's distances and energies, per Rh, are from rougher runs with fewer k-points, on the structure relaxed from parallel spins. With the full k-points, and relaxed only where that promised a gain, this state lies 1.2 meV per Rh below parallel spins. Relaxing this order promised next to no gain, so its structure is the one to which the parallel start relaxed. The list leaves out further states, from +91 up.", "The Rh ions lie on a symmetry axis and, by a rough count from the net moment, may have their d level partly filled, and no run started from a Jahn–Teller distortion that alternates from ion to ion. So r²SCAN could have missed a gap that needs such a distortion, or an order of the orbitals or charges.", "Spin–orbit coupling takes the ground state's density of states at the Fermi level from 0.14 to 0.23 per eV per atom."]}}